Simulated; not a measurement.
{"formula": "Cu2ZnSiSe3S", "space_group": "Cm", "property": "large polarons", "method": {"name": "r²SCAN, by Fröhlich's model and Feynman's solution of it, from the band masses, the Born charges and the vibrations at Γ", "program": "dft", "known_error": "In our tests on six simple semiconductors and halides, the electrons' coupling lay within 20% of the value that follows from measurements in five (listed by Devreese, arXiv:cond-mat/0004497) and was half of it in CuCl (whose measured phonon we took from memory), and holes, edges of d or f bands and compounds of Pb, Bi or Po weren't tested."}, "notes": ["Spin–orbit coupling is left out. Where an edge is made of the levels of Se, other than s levels, it can change that carrier's mass severalfold, and the other values change with the mass.", "Masses are in electron masses, at the polar phonons' energy from each band edge, and α is the Fröhlich coupling. The model leaves out short-range forces, which can trap a carrier whatever its α.", "The remaining notes are on the crystal's structure and ground state.", "r²SCAN puts Cu's and Ag's filled d levels too high, so such a compound's gap is typically 0.6 to 1.1 eV too narrow, and can close."], "caution": "Some of these results are doubtful; see the notes after them.", "structure": {"cell": {"a": 7.674, "b": 7.729, "c": 6.656, "beta": 124.82}, "sites": [["Cu", "4b", 0, 0.235, 0], ["Zn", "2a", 0.4854, 0, 0.4802], ["Si", "2a", 0.9984, 0, 0.4817], ["Se", "2a", 0.6321, 0, 0.2303], ["Se", "4b", 0.1197, 0.2372, 0.736], ["S", "2a", 0.1079, 0, 0.2447]], "relaxed_in": "r²SCAN", "starting_structure": "a calculated one from the Open Quantum Materials Database"}, "values": {"electron_frohlich_coupling": 0.248, "electron_polaron_binding_meV": 7.9, "electron_polaron_mass_m_e": 0.17, "hole_frohlich_coupling": 0.53, "hole_polaron_binding_meV": 17, "hole_polaron_mass_m_e": 0.75, "mean_longitudinal_polar_phonon_meV": 32}, "ground_state": {"method": "r²SCAN", "program": "dft", "energy_above_hull_meV_per_atom": 10, "magnetic_order": "none"}, "notes_on_the_results": {"notes": ["ε∞ is 7.90 and ε₀ is 10.3, and 1/ε∞ − 1/ε₀, as a mean over directions, is 0.0293. The longitudinal polar modes that screen most lie between 20 and 58 meV.", "Electrons, at Γ: the conductivity mass is 0.16, and α uses ⟨√m⟩² = 0.16. Summed over the polar modes, α is 0.25, and with a mean phonon of 32 meV the length √(ħ/2mω) is 27.6 Å. The polaron is bound by 7.9 meV, and its mass is 0.17.", "Holes, at Γ: the conductivity mass is 0.67, and α uses ⟨√m⟩² = 0.70, over 2 bands. Summed over the polar modes, α is 0.53, and with a mean phonon of 32 meV the length √(ħ/2mω) is 13.1 Å. The polaron is bound by 16.8 meV, and its mass is 0.75. With the band's anisotropy, the coupling adds to the polaron's mass, to first order, as α = 0.59 would in a round band. By direction and band, the masses run from about 0.18 to 4.1 or more, so one mass stands for them only roughly.", "Each band within 0.12 eV of an edge is calculated out to 0.4 Å⁻¹ from it, and interpolated smoothly between the calculated directions. The conductivity mass is from the carriers' mean squared speed in those bands, by Boltzmann's weights. Their kT is set to two fifths of the phonons' energy, so that a parabolic band's current would be carried at that energy.", "For the coupling and the range of masses, a band is taken as a parabola in each direction, which understates α and the polaron's mass where it flattens further out. Where it doesn't reach the phonons' energy, the parabola is fitted where it comes nearest to that, and is rough. In the coupling, a split-off band counts by its Boltzmann factor at 300 K, or is left out if it's over 0.04 eV away and flat in some direction. A polaron's mass is the conductivity mass times the factor that Feynman's whole solution gives for the ellipsoid that best fits its band.", "With so narrow a calculated gap, ε∞ and a light band's mass can be far off, and the polarons' values with them."]}, "run_times": {"this_property": ["r²SCAN DFPT Γ-point phonons, permittivity and Born charges with their ground state (8 atoms, 128 k-points, 432-point k-mesh for the density and further k-points of its own for the field's response): 1.8 min on 16 vCPUs (AMD EPYC).", "r²SCAN single point with band energies, 2 runs (8 atoms, 60 k-points): 9 s (bands at 16 k-points) and 33 s (bands at 105 k-points) on 4 vCPUs (AMD EPYC).", "Together these used 31 vCPU-minutes."]}}